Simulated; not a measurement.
{"series": "The electrode's outermost W site at interface 1, in a stack of monoclinic HfO₂(010) between W(110) electrodes with 5.6 more O per nm², by what takes it", "what_changes": "what takes it", "about": "These values are gathered from the members' own records, and the series may have further members that aren't given here. A pair of members is compared in the methods that have both. The methods disagree on it if two put it in opposite orders, each by more than any stated margin, and it's otherwise too close to tell if one is within that margin. Signs are counted likewise. A percentage is null where the mean size is within the margin. Agreement between methods doesn't show that they're right.", "quantities": [{"quantity": "the formation energy at the electrode's Fermi level, with atoms from their elements, in eV", "methods_and_checks": ["Plane-wave PAW DFT, with waves that fade out about a cutoff of 510 eV and end at 561, a shifted 2×2×1 k-mesh and 0.2 eV of Gaussian smearing, extrapolated to none. The meta-GGA r²SCAN relaxed all the atoms, and so did the screened hybrid HSE06 for a defect that was put over 3.5 Å into the oxide. The other values, with the meta-GGA LAK's and the GGA PBEsol's, are single points on r²SCAN's structures. Each functional's last run had a search for lower electronic states, and a free spin unless a note says otherwise. A hybrid gives the oxide the widest gap of these, and is the least suited to the metal. Against 10 measured barriers for electrons, in stacks with stoichiometric interfaces, HSE06 was 1.34 eV off on average (42% of their size), mostly too low. That failed our check, as it did no better between like cases than predicting no change. Against 8 measured barriers for electrons, in stacks with oxidised interfaces, HSE06 was 0.80 eV off on average (25% of their size), mostly too low. That failed our check, as it did no better between like cases than predicting no change. A defect's shift of the barrier had the measured sign in 9 of 9 cases in HSE06, as a median over sites, though 7 of those medians were under 0.1 eV. No formation energy or size of a shift was checked. The cell is neutral, so any charge on the defect comes from the electrodes, whose Fermi level sets it. Every value is for this cell's 9.4 × 10¹³ defects per cm², with no correction to a lone defect. Inside the oxide that density favours smaller charges, lowers a positive defect's levels and raises a negative one's. No value has vibrations or temperature. The site lies in the electrode's outer plane at interface 1, where W70 had ten W and one O."], "members": [{"member": "Al", "HSE06": -0.93, "LAK": -0.95, "r²SCAN": -0.85, "PBEsol": -0.67}, {"member": "a vacancy", "HSE06": 1.61, "LAK": 1.01, "r²SCAN": 1.46, "PBEsol": 1.84}], "agreement": {"margin": 0.05, "all methods": {"on_each_member's_sign": {"agree": 2, "disagree": 0}, "on_each_pair's_order": {"agree": 1, "disagree": 0}}, "LAK against HSE06": {"on_each_member's_sign": {"agree": 2, "disagree": 0}, "on_each_pair's_order": {"agree": 1, "disagree": 0}, "mean_difference": -0.31, "mean_absolute_difference_as_percent_of_the_mean_size": 24.4, "mean_absolute_difference_in_changes_between_members_as_percent_of_their_mean_size": 22.8}, "r²SCAN against HSE06": {"on_each_member's_sign": {"agree": 2, "disagree": 0}, "on_each_pair's_order": {"agree": 1, "disagree": 0}, "mean_difference": -0.035, "mean_absolute_difference_as_percent_of_the_mean_size": 9.1, "mean_absolute_difference_in_changes_between_members_as_percent_of_their_mean_size": 9.1}, "PBEsol against HSE06": {"on_each_member's_sign": {"agree": 2, "disagree": 0}, "on_each_pair's_order": {"agree": 1, "disagree": 0}, "mean_difference": 0.245, "mean_absolute_difference_as_percent_of_the_mean_size": 19.3, "mean_absolute_difference_in_changes_between_members_as_percent_of_their_mean_size": 1.2}}}, {"quantity": "the shift of the electron barrier at the nearer interface, in eV", "methods_and_checks": ["Plane-wave PAW DFT, with waves that fade out about a cutoff of 510 eV and end at 561, a shifted 2×2×1 k-mesh and 0.2 eV of Gaussian smearing, extrapolated to none. The meta-GGA r²SCAN relaxed all the atoms, and so did the screened hybrid HSE06 for a defect that was put over 3.5 Å into the oxide. The other values, with the meta-GGA LAK's and the GGA PBEsol's, are single points on r²SCAN's structures. Each functional's last run had a search for lower electronic states, and a free spin unless a note says otherwise. A hybrid gives the oxide the widest gap of these, and is the least suited to the metal. Against 10 measured barriers for electrons, in stacks with stoichiometric interfaces, HSE06 was 1.34 eV off on average (42% of their size), mostly too low. That failed our check, as it did no better between like cases than predicting no change. Against 8 measured barriers for electrons, in stacks with oxidised interfaces, HSE06 was 0.80 eV off on average (25% of their size), mostly too low. That failed our check, as it did no better between like cases than predicting no change. A defect's shift of the barrier had the measured sign in 9 of 9 cases in HSE06, as a median over sites, though 7 of those medians were under 0.1 eV. No formation energy or size of a shift was checked. The cell is neutral, so any charge on the defect comes from the electrodes, whose Fermi level sets it. Every value is for this cell's 9.4 × 10¹³ defects per cm², with no correction to a lone defect. Inside the oxide that density favours smaller charges, lowers a positive defect's levels and raises a negative one's. No value has vibrations or temperature. The site lies in the electrode's outer plane at interface 1, where W70 had ten W and one O."], "members": [{"member": "Al", "HSE06": -0.02, "LAK": -0.01, "r²SCAN": -0.01, "PBEsol": -0.01}, {"member": "a vacancy", "HSE06": -0.13, "LAK": -0.11, "r²SCAN": -0.09, "PBEsol": -0.08}], "agreement": {"margin": 0.02, "all methods": {"on_each_member's_sign": {"agree": 1, "disagree": 0, "too_close_to_tell": 1}, "on_each_pair's_order": {"agree": 1, "disagree": 0}}, "LAK against HSE06": {"on_each_member's_sign": {"agree": 1, "disagree": 0, "too_close_to_tell": 1}, "on_each_pair's_order": {"agree": 1, "disagree": 0}, "mean_difference": 0.015, "mean_absolute_difference_as_percent_of_the_mean_size": 20.0, "mean_absolute_difference_in_changes_between_members_as_percent_of_their_mean_size": 9.1}, "r²SCAN against HSE06": {"on_each_member's_sign": {"agree": 1, "disagree": 0, "too_close_to_tell": 1}, "on_each_pair's_order": {"agree": 1, "disagree": 0}, "mean_difference": 0.025, "mean_absolute_difference_as_percent_of_the_mean_size": 33.3, "mean_absolute_difference_in_changes_between_members_as_percent_of_their_mean_size": 27.3}, "PBEsol against HSE06": {"on_each_member's_sign": {"agree": 1, "disagree": 0, "too_close_to_tell": 1}, "on_each_pair's_order": {"agree": 1, "disagree": 0}, "mean_difference": 0.03, "mean_absolute_difference_as_percent_of_the_mean_size": 40.0, "mean_absolute_difference_in_changes_between_members_as_percent_of_their_mean_size": 36.4}}}]}